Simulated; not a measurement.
{"formula": "Li3RhH4", "space_group": "Cmcm", "property": "electronic permittivity and Born charges", "method": {"name": "HSE06 perturbation theory, with the ions held, on the structure from r²SCAN", "program": "dft", "known_error": "In our tests of HSE06 on 19 crystals without moments, the electronic permittivity was typically 2% from the measured one, and at worst 35% too low."}, "notes": ["The indices and the reflectance, at normal incidence, hold well below the gap and above the vibrations, and the polarisability is by Clausius and Mossotti's relation. A single permittivity is a mean over directions, and the single index and the reflectance follow from the mean electronic permittivity. The principal indices are listed lowest first, and the birefringence is their spread.", "Tensors have x along a and y in the plane of a and b, and a Born tensor is that of the atom at its site's listed position, with a row for each direction of the field. An element's sites are numbered in the structure's order.", "The structure's stability wasn't tested in HSE06."], "caution": "Some of these results are doubtful; see the notes after them.", "structure": {"cell": {"a": 3.743, "b": 8.901, "c": 8.793}, "sites": [["Li", "4c", 0, 0.0099, 0.25], ["Li", "8f", 0, 0.3373, 0.0699], ["Rh", "4c", 0, 0.7015, 0.25], ["H", "8f", 0, 0.1691, 0.6132], ["H", "8f", 0, 0.4362, 0.6232]], "relaxed_in": "r²SCAN", "starting_structure": "a calculated one from the Materials Project"}, "values": {"electronic_permittivity": 8.71, "refractive_index": 2.95, "principal_refractive_indices": [2.083, 2.091, 4.175], "birefringence": 2.092, "reflectance_below_the_gap": 0.244, "electronic_polarisability_Å3_per_formula_unit": 12.6, "electronic_permittivity_tensor": [[17.4, 0, 0], [0, 4.37, 0], [0, 0, 4.34]], "born_charges_e": [{"site": "Li1", "mean": 0.99, "tensor": [[1.17, 0, 0], [0, 1.27, 0], [0, 0, 0.51]]}, {"site": "Li2", "mean": 1.04, "tensor": [[0.97, 0, 0], [0, 0.94, -0.03], [0, 0.07, 1.21]]}, {"site": "Rh", "mean": -1.09, "tensor": [[-1.14, 0, 0], [0, -0.97, 0], [0, 0, -1.17]]}, {"site": "H1", "mean": -0.46, "tensor": [[-0.47, 0, 0], [0, -0.44, -0.42], [0, -0.39, -0.47]]}, {"site": "H2", "mean": -0.53, "tensor": [[-0.51, 0, 0], [0, -0.65, 0.52], [0, 0.46, -0.41]]}]}, "ground_state": {"method": "r²SCAN", "program": "dft", "energy_above_hull_meV_per_atom": 0, "magnetic_order": "none"}, "notes_on_the_results": {"notes": ["Those differ slightly, which adds to the error of any difference between the runs, and can by itself fail a check.", "The field's first k-mesh was too coarse, so HSE06's response is from a finer one.", "Where the gap without exact exchange is narrow or closed, as it is here, HSE06's electronic permittivity can be far off.", "The remaining notes are on the crystal's structure and ground state.", "At its size, the gap in r²SCAN is typically 20 to 40% too narrow, by our tests, and can be under half the real one."]}, "run_times": {"this_property": ["HSE06 single point (16 atoms, 72 k-points): 17 s on 16 vCPUs (Intel Xeon).", "HSE06 DFPT permittivity and Born charges with their ground state (16 atoms, 72 k-points): 8.1 min on 16 vCPUs (AMD EPYC).", "r²SCAN DFPT permittivity and Born charges with their ground state (16 atoms, 72 k-points): 19 s on 16 vCPUs (AMD EPYC).", "r²SCAN DFPT permittivity and Born charges with their ground state (16 atoms, 320 k-points, 1,280-point k-mesh for the density and further k-points of its own for the field's response): 25 s on 16 vCPUs (AMD EPYC).", "HSE06 DFPT permittivity and Born charges with their ground state (16 atoms, 192 k-points, further k-points of its own for the field's response): 4.7 min on 32 vCPUs (Intel Xeon).", "Together these used 4.9 vCPU-hours."]}}